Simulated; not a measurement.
{"formula": "MgPt5As", "space_group": "P4/mmm", "property": "phonon spectrum", "method": {"name": "harmonic phonons by finite displacements in r²SCAN", "program": "The DFT code for the forces and phonopy 4.13 for the interpolation, with our own scripts for the force constants and sums", "known_error": "In our tests on crystals that r²SCAN makes metals without moments, the entropy at 298 K was typically 2% from the measured one and at worst 13% too low (13 crystals), the highest optical frequency at Γ, without any longitudinal shift, typically 4% and at worst 14% (14), and the zone's boundary wasn't tested."}, "notes": ["The force constants are from frozen waves at 7 distinct wavevectors, on a superlattice that is at least 11 Å across.", "The electrons are smeared by 0.15 eV, which weakens any anomaly that comes from the Fermi surface.", "The sums over the modes are given whether or not the crystal survives to each temperature, and leave out anharmonicity, thermal expansion and the electrons' part.", "The k-points can move a metal's low modes far: in our tests a denser mesh raised one by half in one metal, and made a large imaginary one real in another.", "An instability that the Fermi surface causes between the calculated wavevectors could be missed, as could a weak one to a uniform strain.", "The Debye temperature is that of a Debye spectrum with the same mean frequency, and can lie far from the usual one, which rests on the sound waves.", "The dispersion's lines are in the reciprocal axes of the conventional cell, and run from Γ up to the wave that doubles the primitive cell. A point with * is interpolated, which is least sure for the lowest branches, and can make a real mode imaginary.", "The values leave out spin–orbit coupling."], "structure": {"cell": {"a": 3.948, "c": 7.126}, "sites": [["Mg", "1a", 0, 0, 0], ["Pt", "1c", 0.5, 0.5, 0], ["Pt", "4i", 0, 0.5, 0.2793], ["As", "1d", 0.5, 0.5, 0.5]], "relaxed_in": "r²SCAN", "starting_structure": "a calculated one from the Materials Project"}, "values": {"has_imaginary_modes": false, "highest_frequency_cm-1": 280, "optical_frequencies_at_gamma_cm-1": [72, 72, 100, 104, 104, 108, 116, 125, 125, 155, 167, 167, 209, 209, 228, 262, 262, 268], "frequencies_at_zone_boundary_cm-1": {"Z": [39, 39, 54, 54, 82, 89, 102, 103, 106, 106, 131, 131, 157, 169, 169, 204, 204, 225, 262, 262, 272], "M": [57, 57, 65, 73, 90, 93, 97, 97, 104, 104, 114, 127, 143, 147, 190, 217, 217, 248, 263, 270, 270], "X": [59, 66, 79, 88, 97, 98, 100, 105, 107, 108, 121, 133, 139, 146, 160, 198, 218, 231, 264, 266, 280], "A": [62, 76, 80, 80, 85, 85, 87, 98, 110, 110, 126, 130, 134, 139, 200, 214, 214, 244, 264, 269, 269], "R": [75, 80, 81, 84, 94, 98, 101, 103, 103, 108, 123, 133, 138, 153, 170, 193, 217, 227, 266, 266, 278]}, "dispersion_cm-1": {"(ζ, 0, 0)": {"ζ = 0": [0, 0, 0, 72, 72, 100, 104, 104, 108, 116, 125, 125, 155, 167, 167, 209, 209, 228, 262, 262, 268], "ζ = 1/8*": [23, 24, 42, 74, 75, 93, 99, 105, 109, 114, 124, 136, 150, 165, 167, 208, 209, 228, 263, 265, 268], "ζ = 1/4*": [43, 47, 75, 80, 81, 84, 97, 104, 107, 117, 122, 140, 149, 157, 164, 204, 211, 229, 264, 266, 271], "ζ = 3/8*": [58, 65, 67, 92, 92, 96, 97, 100, 103, 121, 125, 125, 146, 151, 161, 200, 215, 230, 265, 265, 277], "ζ = 1/2": [59, 66, 79, 88, 97, 98, 100, 105, 107, 108, 121, 133, 139, 146, 160, 198, 218, 231, 264, 266, 280]}, "(ζ, ζ, 0)": {"ζ = 0": [0, 0, 0, 72, 72, 100, 104, 104, 108, 116, 125, 125, 155, 167, 167, 209, 209, 228, 262, 262, 268], "ζ = 1/8*": [27, 33, 62, 72, 82, 92, 94, 99, 111, 114, 129, 141, 148, 158, 169, 204, 212, 228, 264, 267, 267], "ζ = 1/4*": [51, 63, 73, 75, 78, 97, 101, 105, 110, 116, 127, 132, 136, 161, 164, 201, 217, 233, 265, 267, 273], "ζ = 3/8*": [61, 64, 66, 75, 87, 94, 95, 104, 110, 112, 115, 127, 136, 153, 180, 211, 218, 243, 264, 269, 272], "ζ = 1/2": [57, 57, 65, 73, 90, 93, 97, 97, 104, 104, 114, 127, 143, 147, 190, 217, 217, 248, 263, 270, 270]}, "(0, 0, ζ)": {"ζ = 0": [0, 0, 0, 72, 72, 100, 104, 104, 108, 116, 125, 125, 155, 167, 167, 209, 209, 228, 262, 262, 268], "ζ = 1/8*": [12, 12, 24, 70, 70, 100, 105, 105, 108, 114, 126, 126, 155, 168, 168, 209, 209, 227, 262, 262, 269], "ζ = 1/4*": [24, 24, 47, 65, 65, 100, 105, 105, 106, 108, 128, 128, 156, 168, 168, 207, 207, 227, 262, 262, 270], "ζ = 3/8*": [34, 34, 58, 58, 68, 99, 101, 105, 106, 106, 130, 130, 157, 168, 168, 205, 205, 226, 262, 262, 271], "ζ = 1/2": [39, 39, 54, 54, 82, 89, 102, 103, 106, 106, 131, 131, 157, 169, 169, 204, 204, 225, 262, 262, 272]}}, "density_of_states": {"bin_width_cm-1": 20, "percent_of_modes": [0, 1, 4, 13, 15, 15, 11, 7, 5, 1, 9, 4, 1, 14]}, "mean_frequency_cm-1": 145, "mean_frequency_by_element_cm-1": {"Mg": 260, "Pt": 113, "As": 190}, "debye_temperature_of_the_mean_frequency_K": 278, "widest_gap_cm-1": 14, "branch_groups": [{"branches": 18, "range_cm-1": [0, 248], "kinetic_energy_percent": {"Pt": 82, "As": 17}}, {"branches": 3, "range_cm-1": [262, 280], "kinetic_energy_percent": {"Mg": 94}}], "zero_point_energy_meV_per_atom": 26.9, "vibrational_free_energy_meV_per_atom": {"50 K": 26, "100 K": 21, "200 K": -1, "298 K": -35, "600 K": -182, "1000 K": -436}, "vibrational_entropy_J_per_K_mol_atoms": {"50 K": 4.8, "100 K": 14.2, "200 K": 28.2, "298 K": 37.5, "600 K": 54.5, "1000 K": 67.1}, "isochoric_heat_capacity_J_per_K_mol_atoms": {"50 K": 9.3, "100 K": 17.4, "200 K": 22.5, "298 K": 23.8, "600 K": 24.6, "1000 K": 24.8}, "isochoric_specific_heat_at_298_K_J_per_g_K": 0.155, "mean_on_site_force_constant_N_per_m": {"Mg": 98, "Pt": 169, "As": 171}, "rms_displacement_along_one_axis_at_298_K_Å": {"Mg": 0.083, "Pt": 0.07, "As": 0.07}, "rms_displacement_along_one_axis_at_0_K_Å": {"Mg": 0.053, "Pt": 0.03, "As": 0.037}, "rms_displacement_by_axis_at_298_K_Å": {"Mg": {"c": 0.084, "perpendicular to c": 0.083}, "Pt": {"c": 0.073, "perpendicular to c": 0.069}, "As": {"c": 0.066, "perpendicular to c": 0.073}}}, "ground_state": {"method": "r²SCAN", "program": "dft", "energy_above_hull_meV_per_atom": 0, "magnetic_order": "none"}, "notes_on_the_results": {"notes": ["The zone's boundary is listed only where a wave doubles the cell. The softest mode there has 97% of its kinetic energy on Pt, and moves the atoms mostly perpendicular to c."]}, "run_times": {"this_property": ["r²SCAN single point (7 atoms, 1,024 k-points): 27 s on 4 vCPUs (AMD EPYC).", "r²SCAN single point, 31 runs: from 21 s (7 atoms, 1,024 k-points) to 3.2 min (28 atoms, 256 k-points) on 16 vCPUs, summing to 36 min.", "phonopy, phonon spectrum and thermal properties from given force constants (7 atoms): 2 s on 4 vCPUs (AMD EPYC).", "phonopy, phonon density of states from given force constants (7 atoms): 2 s on 4 vCPUs (AMD EPYC).", "phonopy, phonon dispersion from given force constants (7 atoms): 2 s on 4 vCPUs (AMD EPYC).", "Together these used 9.6 vCPU-hours."]}}